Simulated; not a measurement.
{"formula": "Li2S2O7", "space_group": "Pnma", "property": "Bader charges", "method": {"name": "r²SCAN, with Bader's analysis of the density", "program": "our DFT code", "known_error": "In our tests on over 100 crystals, our DFT code's and VASP's mean charges of an element differed by 0.01 e in the median, and by about 0.3 e at most, in perchlorates, where our DFT code's match a calculation with all the electrons."}, "notes": ["Sites are numbered by element in the order of the structure's list, and are given only where an element's atoms differ by 0.05 e or more.", "A Bader charge is not an oxidation state: in a salt it's usually smaller, and in an alloy it also counts how the atoms share the space.", "Our own script averages the atoms' charges, and gives any maximum of the density on a bond between two like atoms of a non-metal or metalloid to those atoms.", "The remaining notes are on the crystal's structure and ground state.", "The gap in r²SCAN is typically 20 to 30% too narrow, by our tests."], "caution": "The crystal's structure or ground state is in some doubt; see the notes after the results.", "structure": {"cell": {"a": 13.15, "b": 8.218, "c": 4.865}, "sites": [["Li", "8d", 0.1038, 0.0689, 0.1001], ["S", "4c", 0.2836, 0.25, 0.7777], ["S", "4c", 0.4964, 0.25, 0.8862], ["O", "4c", 0.0553, 0.25, 0.3618], ["O", "4c", 0.1993, 0.25, 0.969], ["O", "4c", 0.3815, 0.25, 0.9997], ["O", "8d", 0.0081, 0.102, 0.7746], ["O", "8d", 0.206, 0.6018, 0.1226]], "relaxed_in": "r²SCAN", "starting_structure": "a calculated one from the Materials Project"}, "values": {"mean_charges_e": {"Li": 0.92, "S": 4.01, "O": -1.41}, "charges_of_unlike_sites_e": {"S1": 3.98, "S2": 4.04, "O1": -1.44, "O2": -1.44, "O3": -1.27, "O4": -1.44, "O5": -1.41}, "mean_basin_volumes_Å3": {"Li": 3.2, "S": 3.7, "O": 16.7}}, "ground_state": {"method": "r²SCAN", "program": "our DFT code", "energy_above_hull_meV_per_atom": 0, "magnetic_order": "none"}, "notes_on_the_results": {"notes": ["The remaining notes are on the crystal's structure and ground state.", "Learned potentials relaxed some other structures of this formula and put them higher, and DFT didn't calculate them, so one may still be lower."]}, "run_times": {"this_property": ["Our DFT code, r²SCAN single point with Bader charges (44 atoms, 72 k-points): 28 s on 16 vCPUs (AMD EPYC)."]}}